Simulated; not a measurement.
{"formula": "La2PdGa12", "space_group": "P4/nbm", "property": "orbital make-up of the electronic states", "method": {"name": "r²SCAN, with Löwdin's projections of the states", "program": "our DFT code", "known_error": "In our tests on 61 crystals, our DFT code and VASP agreed within 0.05 eV on a centre and 1 point on a share nine times in ten, but another choice of orbitals often changes a share by 10 to 60% of itself, and typically moves a centre by 0.1 eV, or by 0.3 for an early metal's d and 0.7 for a metal's p."}, "notes": ["Our DFT code projects the states on free atoms' orbitals, made orthogonal by Löwdin's method, and our own script averages over energy, so counts and shares are approximate.", "A shell's centre is the mean energy of the middle 80% of its filled states, over all its element's atoms, and its marks are the means around their 10% and 90% points. Its count includes its share of the bonds, so a formally empty shell has one too.", "Energies are from the Fermi level, and states are counted down to −12 eV, or −17 for La 5d, Ga 4s and Ga 4p. A shell may have gaps between its marks, so its centre is a mean and needn't be a level. Weight in a distant band can pull a mark far out, and the centre too.", "Densities of states are of both spins, and are converged to about 5%, except beside narrow peaks and in dips. Those at the Fermi level are averaged over about 0.1 eV, so beside a steep edge they take in its tail.", "The rest of the states lies in shells that aren't named, such as most elements' outer s, or in no orbital, as between the atoms. Most metals' empty p shells aren't projected on, so their neighbours' counts and shares take in part of that weight.", "The d shell of La is wide enough to take in part of the neighbours' states, so its weight in the filled states and at the Fermi level can be too high.", "The f shell of La is empty in the free atom, so its count is mixed in from other states, and its weight in the filled states and at the Fermi level depends much on the projection."], "values": {"filled_shells": {"La 5d": {"electrons_per_atom": 2.2, "centre_eV": -2.75, "lower_mark_eV": -7.5, "upper_mark_eV": -0.6}, "La 4f": {"electrons_per_atom": 0.2, "centre_eV": -1.61, "lower_mark_eV": -4.9, "upper_mark_eV": -0.2}, "Pd 4d": {"electrons_per_atom": 9.2, "centre_eV": -4.19, "lower_mark_eV": -5.9, "upper_mark_eV": -2.6}, "Ga 4s": {"electrons_per_atom": 1.0, "centre_eV": -6.63, "lower_mark_eV": -9.8, "upper_mark_eV": -2.4}, "Ga 4p": {"electrons_per_atom": 2.0, "centre_eV": -3.59, "lower_mark_eV": -8.4, "upper_mark_eV": -0.9}}, "states_at_the_fermi_level_per_eV_per_atom": 0.27, "mean_states_per_eV_per_atom_in_ranges_from_the_fermi_level": {"−1.5 to 0 eV": 0.35, "−0.3 to 0 eV": 0.21, "0 to 0.3 eV": 0.23, "0 to 1.5 eV": 0.39}, "shares_at_the_fermi_level_percent": {"Ga 4p": 51, "Ga 4s": 18, "La 5d": 17, "La 4f": 7, "Pd 4d": 3, "the rest": 4}, "states_at_the_fermi_level_per_eV_per_atom_of_its_element": {"La 5d": 0.35, "La 4f": 0.14, "Pd 4d": 0.12, "Ga 4s": 0.06, "Ga 4p": 0.17}}, "structure": {"origin_choice": 2, "cell": {"a": 6.149, "c": 15.528}, "sites": [["La", "4h", 0.75, 0.25, 0.2455], ["Pd", "2c", 0.75, 0.25, 0], ["Ga", "4g", 0.25, 0.25, 0.1815], ["Ga", "4g", 0.25, 0.25, 0.3401], ["Ga", "8m", 0.0002, 0.9998, 0.087], ["Ga", "8m", 0.0575, 0.9425, 0.5733]], "relaxed_in": "r²SCAN", "starting_structure": "a measured one from the Crystallography Open Database"}, "ground_state": {"method": "r²SCAN", "program": "our DFT code", "energy_above_hull_meV_per_atom": 7, "magnetic_order": "none"}, "notes_on_the_results": {"notes": ["Within 1.5 eV of the Fermi level the density of states, per eV and atom and averaged over about 0.1 eV, is highest (0.72) at the upper end of that range. Within 1.5 eV of the Fermi level it is lowest (0.18) at −0.25 eV."]}, "run_times": {"this_property": ["Our DFT code, r²SCAN single point with density of states (30 atoms, 108 k-points, 605-point k-mesh for the density of states): 84 s on 16 vCPUs (AMD EPYC)."]}}